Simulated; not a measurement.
{"formula": "Nb2MoO8", "space_group": "P1", "property": "point defect", "of": {"defect": "Mo vacancy"}, "method": {"name": "r²SCAN supercell at one k-point, searched from several starting structures in PBEsol, corrected for its size, and set against HSE06's band edges", "program": "VASP 6.6.1, with our DFT code for the band edges and the permittivity, and pydefect 0.10.1 for the correction"}, "notes": ["Charges from +2 to −6 were calculated, in a supercell of 88 atoms whose images lie 11.1 Å apart. There, at one mean-value k-point, away from Γ, VASP relaxed 78 defect structures with PBEsol, and then, with r²SCAN, the best at each charge that the defect held. A relaxation stops, often at its first step in the second functional, once it is predicted to gain under 4 meV more in the first or 8 meV in the second, and that gain is counted. One that runs out of steps may have up to 50 meV left. The size correction (after Kumagai and Oba) uses a static permittivity of 11 to 36 by axis.", "O₂ is taken as no richer than at 1000 K and 1 bar, and all else is at 0 K.", "The remaining notes are on the crystal's structure and ground state.", "The gap in r²SCAN is typically 20 to 30% too narrow, by our tests."], "caution": "Some of these results are doubtful; see the notes after them.", "structure": {"cell": {"a": 3.855, "b": 3.982, "c": 10.274, "alpha": 89.59, "beta": 79.19, "gamma": 89.85}, "sites": [["Nb", "1a", 0, 0, 0], ["Nb", "1a", 0.3686, 0.1323, 0.2625], ["Mo", "1a", 0.2764, 0.1532, 0.6317], ["O", "1a", 0.1059, 0.0658, 0.8135], ["O", "1a", 0.238, 0.5828, 0.6315], ["O", "1a", 0.2877, 0.0742, 0.4492], ["O", "1a", 0.3681, 0.5784, 0.2603], ["O", "1a", 0.4761, 0.0607, 0.0486], ["O", "1a", 0.7226, 0.0939, 0.6315], ["O", "1a", 0.8936, 0.072, 0.2135], ["O", "1a", 0.9983, 0.5542, 0.0014]], "relaxed_in": "r²SCAN", "starting_structure": "a calculated one from the Alexandria database"}, "values": {"host_band_gap_eV": 3.29, "stable_charges": null, "transition_levels": [{"charges": "+2/+1", "above_valence_band_eV": 0.38, "below_conduction_band_eV": 2.91}, {"charges": "+1/0", "above_valence_band_eV": null, "below_conduction_band_eV": null}, {"charges": "0/-1", "above_valence_band_eV": null, "below_conduction_band_eV": null}, {"charges": "-1/-2", "above_valence_band_eV": 1.74, "below_conduction_band_eV": 1.56}, {"charges": "-2/-6", "above_valence_band_eV": 2.6, "below_conduction_band_eV": 0.69}], "formation_energy_with_fermi_level_at_valence_band_top_eV": {"+2": 4.82, "+1": 5.2, "0": null, "-1": 8.63, "-2": 10.37, "-3": 13.46, "-5": 18.88, "-6": 20.78}, "formation_energy_with_fermi_level_in_mid_gap_eV": null, "growth_for_these_energies": {"favours_the_defect": "most", "chemical_potentials_from_elements_at_0_K_eV": {"Mo": -4.98}, "in_equilibrium_with": ["the phases into which the crystal would decompose, in its place", "O₂ gas at 1000 K and 1 bar", "solid MoO₃ from the Materials Project"]}, "opposite_growth": {"chemical_potentials_from_elements_at_0_K_eV": {"Mo": -4.62}, "in_equilibrium_with": ["the phases into which the crystal would decompose, in its place", "solid MoO₃ from the Materials Project", "solid Mo₉O₂₆ from the Materials Project"], "adds_to_formation_energy_eV": 0.36}, "unpaired_electrons": {"+2": 0, "+1": 1, "0": 0, "-1": 1, "-2": 2, "-6": 0}}, "ground_state": {"method": "r²SCAN", "program": "our DFT code", "energy_above_hull_meV_per_atom": 14, "magnetic_order": "none"}, "notes_on_the_results": {"notes": ["Aligned by the mean electrostatic potential, HSE06's valence-band top lies 0.69 eV below r²SCAN's, and its conduction-band bottom 0.30 eV above r²SCAN's, whose gap is 2.30 eV with the supercell's settings. Unless it is said below, a deep level stays put while those edges move, so its depth changes by that edge's shift.", "The level (−2/−6) takes more than one electron at once (negative U), and there the charge −3 lies 0.48 eV higher, −4 lies 1.18 eV higher and −5 lies 0.69 eV higher.", "At a charge of −6, its 4 nearest O (at first 1.72 to 1.90 Å away) move by up to 0.2 Å outwards. At a charge of −2, with two unpaired electrons and 97% of the atoms' spin on two O, its 4 nearest O (at first 1.72 to 1.90 Å away) move by up to 0.1 Å outwards and 0.4 Å inwards, and two O have formed a bond of 1.22 Å. At a charge of −1, with one unpaired electron and 83% of the atoms' spin on two O, one O atom nearby moves 2.1 Å, into the empty site, and then has 2 O at 1.30 to 1.41 Å. At a charge of +1, with one unpaired electron and 87% of the atoms' spin on three O, one O atom nearby moves 2.0 Å, into the empty site, and then has 1 O at 1.30 Å, while one other O atom moves 1.7 Å, and 4 atoms have between them formed 2 O–O bonds of 1.23 to 1.30 Å. At a charge of +2, one O atom nearby moves 1.7 Å, into the empty site, and then has 1 O at 1.24 Å, while 2 other O atoms move 0.8 to 1.3 Å, and 4 atoms have between them formed 2 O–O bonds of 1.24 Å.", "At a charge of 0 it or the atoms near it can rearrange, but the best such structure that was found misses being stable by 0.59 eV where it comes nearest: one O atom nearby moves 1.3 Å towards the site, and then has 2 O at 1.30 to 1.47 Å, while one other O atom moves 1.1 Å towards the site, and 4 atoms have between them formed 3 O–O bonds of 1.30 to 1.55 Å.", "These energies put the crystal 14 meV per atom above its competing phases of other formulas, which is within the functional's error, so it is taken as level with them, which narrows the chemical potentials' range or fixes them.", "At a charge of −2 the defect can capture a hole from the valence-band top, which frees 1.74 eV. Its luminescence isn't settled, since with the atoms held the charge of −1 didn't stay on the defect, so these numbers are only for information. The atoms then move, by 9.9 amu^½ Å in mass-weighted distance, and give 0.95 eV to phonons, so the emission peaks at 0.78 eV. Of that relaxation, 0.16 eV is the correction for the cell's size, mostly for the ions' polarisation beyond it. The motion and its forces are only those within the cell. By the forces that set off that motion, the phonons' mean energy is 33 meV, and so the Huang–Rhys factor is 29. That makes the band 0.42 eV wide at half its height in the cold, and 0.56 eV at 300 K. The two states' parabolas cross 0.16 eV up, which is the classical barrier to capture without light. Any error in HSE06's gap passes into these energies.", "At a charge of −2 at least one starting structure didn't settle, or rearranged the whole cell, and is left out. At a charge of −4 or above, the vacancy's holes can bond the anions around it in many ways. So further starting structures brought those anions together, or moved one towards the empty site. The most promising new structures, if any, were also relaxed in r²SCAN, and count where it finds them clearly lower. A still lower one isn't ruled out. At a charge of −6 the correction for the cell's size is 3.5 eV. It takes the charge as a point, and hasn't been tested here at so high a charge, so what rests on that state is less sure than usual.", "The closed shell at a charge of 0 came out unstable beside a stable open one, from whose structure it wasn't started. So a lower form or spin of it may have been missed, and its energy and levels aren't settled. That charge may be the lowest in mid-gap, so the energy there isn't settled. With the Fermi level at the conduction-band bottom, Nb on Mo's site and a distant vacancy of Nb together cost 1.2 eV less, so there this vacancy may turn into such a pair.", "These numbers aren't settled, and are only for information. The charges that came out stable are +2, +1, −1, −2 and −6. With the Fermi level at the valence-band top, the formation energy came out at 7.50 eV at a charge of 0. Counted from the valence-band top, the runs put the level (+1/−1) at 1.72 eV. In mid-gap the formation energy came out at 6.85 eV.", "With the Fermi level at the valence-band top, the formation energy is 16.76 eV at a charge of −4. By these runs that charge is never stable.", "The size correction reaches 3.5 eV, so the energy at a charge of −5 and −6 is less sure. The level (+2/+1) lies inside r²SCAN's own valence band, and would leave the gap if it moved with that edge to HSE06's. By this method, the last hole at a charge of +2 is bound hardly more deeply, if at all, than one that traps itself in the perfect crystal, which gains 0.41 eV with its self-interaction avoided. So it may belong or pass to the host, and that charge may not be stable. Each charge's spin was chosen at a k-point that splits degenerate levels, and in PBEsol unless another came close there, so a higher one may be the true one. Only the nearest neighbours are listed, so longer bonds may be left out. In such a compound of Mo and Nb, HSE06's gap may be too wide as well as too narrow, and the levels' depths err with it. The edges' error also passes into the formation energies of charged states, and of those with a shallow or localised carrier."], "on_the_method": {"known_error": "This sort of defect wasn't checked systematically, but donors' levels deeper than 0.1 eV were 0.4 eV from measured ones on average, and anion vacancies' 0.6 eV; formation energies were 0.5 eV off for Schottky and Frenkel pairs, nearly all in halides, and a like calculation of neutral oxygen vacancies was 0.8 eV off."}}, "run_times": {"this_property": ["Our DFT code, r²SCAN single point (11 atoms, 60 k-points): 9 s on 4 vCPUs (AMD EPYC).", "Our DFT code, HSE06 single point with band energies (11 atoms, 60 k-points, bands at 4 k-points): 82 s on 16 vCPUs (AMD EPYC).", "Our DFT code, r²SCAN single point with band energies (11 atoms, 128 k-points, bands at 4 k-points): 18 s on 4 vCPUs (AMD EPYC).", "Our DFT code, r²SCAN DFPT Γ-point phonons, permittivity and Born charges with their ground state (11 atoms, 112 k-points, further k-points of its own for the field's response): 43 s on 16 vCPUs (AMD EPYC).", "pydefect, finite-size charge corrections, 80 runs: 2 to 5 s each on 4 vCPUs, summing to 3.7 min.", "Its runs, timed or not, include those on the perfect crystal, and any on an element, but not those behind its hull of competing phases."]}}